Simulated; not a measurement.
{"formula": "Cu4ZnS4", "space_group": "I-42m", "property": "plasma frequency and Fermi velocity", "method": {"name": "r²SCAN", "program": "The DFT code and BoltzTraP2 26.3.1", "known_error": "In our tests on 28 metals, its plasma frequencies missed the measured ones by 13% in the median and were mostly too high, most of all in the magnets Fe and FeSn, at 1.7 and 2.6 times the measured."}, "notes": ["BoltzTraP2 interpolated the bands from 153 irreducible k-points. The sums over the Fermi surface are at 300 K, without spin–orbit coupling. The plasma frequency is Drude's, unscreened. All electrons are taken to have one mean free path λ, which isn't calculated. Correlations that make electrons heavier are left out."], "values": {"plasma_frequency_eV": 4.11, "rms_fermi_velocity_1e5_m_per_s": 4.48, "resistivity_times_mean_free_path_1e-16_ohm_m2": 14.0, "lowest_plasma_frequency_eV": 4.08, "highest_plasma_frequency_eV": 4.13, "resistivity_times_mean_free_path_along_best_axis_1e-16_ohm_m2": 13.8, "resistivity_times_mean_free_path_along_worst_axis_1e-16_ohm_m2": 14.3}, "structure": {"cell": {"a": 5.329, "c": 10.676}, "sites": [["Cu", "4c", 0, 0.5, 0], ["Cu", "4e", 0, 0, 0.2477], ["Zn", "2a", 0, 0, 0], ["S", "8i", 0.2446, 0.2446, 0.3727]], "relaxed_in": "r²SCAN", "starting_structure": "a calculated one from the Alexandria database"}, "ground_state": {"method": "r²SCAN", "program": "dft", "energy_above_hull_meV_per_atom": 96, "magnetic_order": "none"}, "notes_on_the_results": {"notes": ["The plasma frequency is 4.13 eV in the ab plane and 4.08 along c, with a root mean square of 4.11. On their own k-mesh, these sums have 0.54 states per eV and atom at the Fermi level.", "The resistivity times λ is 13.8 × 10⁻¹⁶ Ω m² in the ab plane and 14.3 along c, with a harmonic mean of 14.0."]}, "run_times": {"this_property": ["r²SCAN single point with band energies (9 atoms, 288 k-points, bands at 50 k-points): 16 s on 4 vCPUs (AMD EPYC).", "r²SCAN single point with band energies, 2 runs (9 atoms, 288 k-points): 14 s (bands at 320 k-points) and 15 s (bands at 153 k-points) on 16 vCPUs (AMD EPYC).", "BoltzTraP2, band interpolation and Boltzmann transport, 2 runs (9 atoms, 6 bands): 6 s (50 irreducible k-points) and 6 s (153 irreducible k-points) on 4 vCPUs (AMD EPYC).", "Together these used 9.6 vCPU-minutes."]}}